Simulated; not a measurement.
{"material": "Tm on CdZnTe₂(110)", "family": "semiconductors under one contact", "design": {"semiconductor": "CdZnTe2", "face": "(110)", "contact": "Tm"}, "name": "Tm on CdZnTe₂(110)", "semiconductor": "CdZnTe2", "semiconductor_face": "(110)", "contact": "Tm", "contact_structure": "hcp", "contact_space_group": "P6_3/mmc", "spin": "none, so any magnetic order is left out", "terminating_element": null, "segregated_element": null, "method": "Periodic cells of alternating semiconductor and contact, each with two interfaces and its own orientation of the contact, which takes the strain. The learned potential PET-MAD chose each cell's endings and arrangement. Our DFT code then relaxed all but the semiconductor's middle in r²SCAN (PAW, 480 eV). A barrier joins r²SCAN's Fermi level to the bulk's HSE06 band edges through the electrostatic potential in that middle, with spin–orbit coupling in the valence edge. It and the interface energy are means of the cell's two interfaces. The interface energy is against the bulk semiconductor and the strained contact, whose strain energy is the learned potential's, at the chemical potentials given, which are in the middle of any range that is left free, and against the pure element for any added atoms. That with no reservoir has each cell at the potentials that favour it least, of those that the two crystals allow with the difference between the two mixed elements held as given. A relaxation has settled once its forces are under 0.12 eV/Å and the next step promises under 0.03 eV, or once they are under 0.35 eV/Å and two steps have gained under 0.03 eV.", "check_against_measurements": {"summary": "The calculated electron barriers were compared with 84 published values, for cleanly laid metals and a few silicides on 16 semiconductors, and their difference between two semiconductors under one contact was 0.42 eV off (root mean square), or 0.38 eV without two partly finished cases. Diamond, SiC, GaN and ZnO were then set aside, as their barriers had been 0.6 to 1.2 eV off in separate checks of changing the contact, and on the other eleven it was 0.30 eV off, against 0.58 eV for predicting none, with barriers that were 0.16 eV too low on average, and nearly 0.4 eV on ZnS, ZnTe and CdTe. The difference between two contacts on one III–V crystal was worse than predicting none, and so was that between two nitrides or other such compounds on Si or Ge. On Ge, counting a later comparison, six of the seven contacts that were calculated under 0.35 eV measure 0.49 to 0.60. The ordered alloys, InAs, GaSb, AlSb, AlP, BP, BAs, BeTe, CdSe, the polar faces of CdS, compound contacts on any of these but Si and Ge, hole barriers, interface energies and the effect of changing the face are unchecked.", "properties": {"electron barrier": {"bar": "missed, with an error in a change of 0.42 eV, against a bar of 0.40 and 1.50 for predicting no change, once two partly finished cases are counted", "least_change_taken_as_resolved": "0.45 eV"}}, "failed": {"a barrier's change between two contacts on one III–V crystal": "an error in a change of 0.22 eV, against a bar of 0.40 and 0.17 for predicting no change", "a barrier's change between two nitrides or other such compounds on Si or Ge": "an error in a change of 0.36 eV, against a bar of 0.40 and 0.26 for predicting no change"}}, "known_limit": "Where our DFT code holds a lanthanide's 4f shell in the core, it uses pslibrary's PAW files with an added f projector. That projector was set by agreement with VASP, so a repeat in VASP isn't wholly independent.", "notes": ["the 4f electrons of Tm are held in the core, as for a trivalent atom", "every interface is clean and at 0 K; the search lets the outer 3 to 4 Å of each crystal mix, which for a reactive metal can take up most or all of the contact, as that may be only 11 Å thick", "the search is short and can miss the lowest arrangement, and the barriers have no image lowering or band bending", "the k-mesh is shifted to leave out the zone's centre, so states at a band's very edge aren't sampled; a negative barrier means that the Fermi level lies in the band, and its size is rough", "VASP supplied the band edges' small steps from the k-mesh to the true extrema, and the spin–orbit shift", "the learned potential was given Y in place of Tm", "the two mixed elements' chemical potentials differ as the energies of formation of CdTe and ZnTe do, or as nearly as the contact allows", "CdZnTe₂ is an ordered crystal, which stands for the alloy with equal parts", "a parent compound's calculated gap is 0.2 to 0.4 eV too narrow, so this crystal's is probably narrower than the real alloy's"], "caution": "Some of these results are doubtful; see the notes after them.", "electron_barrier_eV": -0.13, "hole_barrier_eV": 1.6, "hse06_band_gap_eV": 1.48, "interface_energy_J_per_m2": -2.08, "interface_energy_with_no_reservoir_J_per_m2": -1.77, "values_are": "means over the cells", "cells_without_a_result": 0, "barrier_standard_error_eV": 0.26, "barrier_standard_error_is": "from the difference between a cell's two interfaces", "chemical_potentials_against_the_elements_eV": {"Cd": -0.56, "Zn": -0.56, "Te": -0.56, "Tm": 0.0}, "cells": [{"contact_face": "(10-10)", "contact_strains_percent": [2.8, -5.7], "area_angstrom2": 57.0, "formula": "Cd12Te29Tm27Zn13", "electron_barrier_eV": -0.13, "hole_barrier_eV": 1.6, "interface_energy_J_per_m2": -2.08, "rough_electron_barriers_at_the_semiconductors_upper_and_lower_faces_from_the_field_in_its_middle_eV": [-0.39, 0.13], "k_mesh": [4, 4, 1], "largest_force_eV_per_angstrom": 0.104, "relaxation_settled": true, "thickest_mixed_layer_angstrom": 7.0, "contact_atoms": 27, "contact_atoms_over_3.6_angstrom_from_the_semiconductors": 7, "structure_from_the_learned_potential": {"lattice_angstrom": [[0.0, 6.376, 0.0], [-8.936, 0.0, 0.0], [0.564, 1.048, 44.528]], "species": ["Tm", "Tm", "Tm", "Tm", "Tm", "Tm", "Te", "Tm", "Te", "Zn", "Tm", "Te", "Cd", "Tm", "Cd", "Te", "Zn", "Tm", "Tm", "Te", "Te", "Zn", "Te", "Zn", "Te", "Te", "Cd", "Te", "Cd", "Zn", "Te", "Zn", "Te", "Te", "Cd", "Te", "Cd", "Zn", "Te", "Zn", "Te", "Te", "Cd", "Te", "Cd", "Zn", "Te", "Zn", "Te", "Te", "Cd", "Te", "Cd", "Zn", "Te", "Te", "Tm", "Te", "Tm", "Te", "Zn", "Tm", "Te", "Cd", "Te", "Cd", "Tm", "Tm", "Zn", "Te", "Tm", "Tm", "Tm", "Tm", "Tm", "Tm", "Tm", "Tm", "Tm", "Tm", "Tm"], "cartesian_positions_angstrom": [[-7.956, 3.015, -19.932], [-5.038, 5.114, -19.412], [-1.838, 0.21, -19.158], [-4.515, 2.081, -17.966], [-1.276, 3.354, -17.103], [-7.547, 6.659, -17.67], [-7.048, 3.588, -17.017], [-4.193, 5.636, -15.892], [-1.154, 0.049, -16.063], [-3.508, 2.42, -15.286], [-6.268, 2.266, -14.348], [-6.476, 5.453, -13.659], [-3.374, 4.115, -13.218], [-0.64, 5.612, -13.096], [-3.778, 1.112, -12.85], [-8.681, 2.143, -12.492], [-2.794, 5.928, -11.048], [-6.52, 0.314, -10.797], [-2.14, 2.729, -10.628], [-0.141, 5.055, -10.038], [-4.62, 4.492, -9.736], [-4.501, -0.024, -7.765], [-6.703, 1.548, -8.023], [-8.936, 0.104, -7.702], [-2.269, 1.504, -7.863], [-4.468, 4.912, -5.585], [-6.702, 3.188, -5.585], [-8.936, 4.912, -5.585], [-2.234, 3.188, -5.585], [-4.468, 0.0, -3.351], [-6.702, 1.464, -3.351], [-8.936, 0.0, -3.351], [-2.234, 1.464, -3.351], [-4.468, 4.912, -1.117], [-6.702, 3.188, -1.117], [-8.936, 4.912, -1.117], [-2.234, 3.188, -1.117], [-4.468, 0.0, 1.117], [-6.702, 1.464, 1.117], [-8.936, 0.0, 1.117], [-2.234, 1.464, 1.117], [-4.468, 4.912, 3.351], [-6.702, 3.188, 3.351], [-8.936, 4.912, 3.351], [-2.234, 3.188, 3.351], [-4.468, 0.0, 5.585], [-6.702, 1.464, 5.585], [-8.936, 0.0, 5.585], [-2.234, 1.464, 5.585], [-4.422, 4.962, 7.831], [-6.7, 3.134, 7.927], [-8.894, 5.007, 7.922], [-2.089, 3.182, 7.647], [-4.662, 0.473, 9.672], [-2.321, 1.772, 10.216], [-6.852, 1.678, 10.363], [-1.969, 5.052, 10.269], [-4.529, 4.993, 11.868], [-4.492, 1.753, 12.621], [-8.988, 5.248, 12.547], [-6.923, 3.409, 12.649], [-2.776, 4.875, 14.362], [-1.974, 1.701, 14.316], [-5.723, 3.321, 15.242], [-5.413, 0.173, 15.212], [-8.539, 3.413, 14.867], [-8.515, 0.146, 15.568], [-3.348, 1.912, 17.113], [-6.404, 1.638, 17.434], [-2.195, 5.299, 17.322], [-5.51, 5.05, 18.012], [-8.664, 3.425, 17.846], [-8.714, 0.332, 19.165], [-5.518, 2.053, 20.102], [-2.581, 4.099, 20.134], [-8.317, 3.922, 21.244], [-5.202, 5.392, 21.799], [-2.017, 1.036, 21.753], [-1.747, 4.43, 23.752], [-7.679, 0.836, 23.065], [-4.526, 2.511, 23.299]]}, "structure_relaxed_in_r2scan": {"lattice_angstrom": [[0.0, 6.376, 0.0], [-8.936, 0.0, 0.0], [0.757, 1.236, 43.841]], "species": ["Tm", "Tm", "Tm", "Tm", "Tm", "Tm", "Te", "Tm", "Te", "Zn", "Tm", "Te", "Cd", "Tm", "Cd", "Te", "Zn", "Tm", "Tm", "Te", "Te", "Zn", "Te", "Zn", "Te", "Te", "Cd", "Te", "Cd", "Zn", "Te", "Zn", "Te", "Te", "Cd", "Te", "Cd", "Zn", "Te", "Zn", "Te", "Te", "Cd", "Te", "Cd", "Zn", "Te", "Zn", "Te", "Te", "Cd", "Te", "Cd", "Zn", "Te", "Te", "Tm", "Te", "Tm", "Te", "Zn", "Tm", "Te", "Cd", "Te", "Cd", "Tm", "Tm", "Zn", "Te", "Tm", "Tm", "Tm", "Tm", "Tm", "Tm", "Tm", "Tm", "Tm", "Tm", "Tm"], "cartesian_positions_angstrom": [[-8.049, 2.958, -19.619], [-5.111, 5.26, -19.51], [-2.088, 0.37, -18.85], [-4.814, 2.178, -17.786], [-1.538, 3.392, -16.942], [-7.596, 6.452, -17.491], [-7.411, 3.304, -16.653], [-4.251, 5.712, -15.856], [-1.169, 0.014, -15.886], [-3.584, 2.146, -15.248], [-6.145, 2.331, -14.104], [-6.503, 5.497, -13.647], [-2.985, 3.982, -13.444], [-0.54, 5.77, -13.009], [-3.788, 1.211, -12.678], [-8.531, 2.132, -12.308], [-2.735, 5.757, -11.235], [-6.422, 0.245, -10.774], [-2.045, 2.775, -10.678], [0.014, 5.037, -9.992], [-4.528, 4.519, -9.737], [-4.457, -0.021, -7.803], [-6.664, 1.537, -7.991], [-8.917, 0.109, -7.764], [-2.238, 1.532, -7.891], [-4.468, 4.912, -5.585], [-6.702, 3.188, -5.585], [-8.936, 4.912, -5.585], [-2.234, 3.188, -5.585], [-4.468, 0.0, -3.351], [-6.702, 1.464, -3.351], [-8.936, 0.0, -3.351], [-2.234, 1.464, -3.351], [-4.468, 4.912, -1.117], [-6.702, 3.188, -1.117], [-8.936, 4.912, -1.117], [-2.234, 3.188, -1.117], [-4.468, 0.0, 1.117], [-6.702, 1.464, 1.117], [-8.936, 0.0, 1.117], [-2.234, 1.464, 1.117], [-4.468, 4.912, 3.351], [-6.702, 3.188, 3.351], [-8.936, 4.912, 3.351], [-2.234, 3.188, 3.351], [-4.468, 0.0, 5.585], [-6.702, 1.464, 5.585], [-8.936, 0.0, 5.585], [-2.234, 1.464, 5.585], [-4.431, 4.95, 7.795], [-6.7, 3.127, 7.992], [-8.921, 4.957, 7.898], [-2.167, 3.145, 7.744], [-4.509, 0.333, 9.786], [-2.166, 1.783, 10.313], [-6.701, 1.596, 10.352], [-1.808, 5.117, 10.387], [-4.351, 4.91, 11.908], [-4.367, 1.703, 12.626], [-8.926, 5.168, 12.643], [-6.858, 3.298, 12.698], [-2.605, 4.82, 14.381], [-1.963, 1.668, 14.488], [-5.42, 3.293, 15.118], [-5.445, 0.142, 15.106], [-8.302, 3.268, 15.088], [-8.548, 0.009, 15.667], [-3.517, 1.813, 17.263], [-6.573, 1.638, 17.354], [-2.184, 5.34, 17.315], [-5.622, 4.955, 17.782], [-8.767, 3.456, 17.964], [-8.538, 0.234, 19.23], [-5.695, 2.23, 20.025], [-2.779, 4.112, 20.037], [-8.652, 3.742, 21.202], [-5.632, 5.43, 21.187], [-2.269, 1.004, 21.52], [-1.665, 4.706, 23.596], [-7.599, 0.994, 22.861], [-4.408, 3.037, 22.902]]}}], "notes_on_the_results": {"notes": ["in cell 1 the two interfaces together are rich in the semiconductor's anions, as the search could choose among a face's endings and add atoms; a real contact with fewer to draw on could have another barrier", "at electron barriers under 0.16 eV the Fermi level is inside r²SCAN's own conduction band, whose electrons may hold the barrier up", "in its cell the two crystals have mixed, so the interface isn't abrupt: the barrier there is that of the mixed layer found, and not of the contact's own crystal and face, and the interface energy includes the heat of that reaction, as far as this thin cell and short search let it go", "the search could add or remove atoms at the chemical potentials given, as if from a reservoir, and the interface energy includes what that gained; had the two crystals been their only source, with pure elements left over or the alloy's proportions shifted, the same cells would give −1.77 J/m², or less if those elements reacted in turn", "the learned potential has this contact's own cell up to 4% from r²SCAN's, so its choice of cells, and the strain energy that the interface energy rests on, are less sure"]}, "run_times": ["structure search with the learned potential PET-MAD, 5 runs (81 to 156 atoms): 290 to 880 s each on 16 vCPUs (AMD EPYC, Intel Xeon).", "r²SCAN relaxation in our DFT code (81 atoms): 196 s on 16 vCPUs (Intel Xeon).", "r²SCAN single point in our DFT code (81 atoms): 503 s on 16 vCPUs (AMD EPYC)."]}